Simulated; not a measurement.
{"material": "amorphous Si₄₃H₃₆N₂₁ at 2.066 g/cm³", "nominal_atomic_percent": {"H": 36.0, "N": 21.0, "Si": 43.0}, "how_its_cells_were_made": "Learned potentials (NEPs) cooled 6 melts of about 133 atoms (starting temperature 2800 to 3300 K) at 6.1 to 120 K/ps, at the stated density. Of several coolings of each, the amorphous one of lowest energy was annealed by the learned potential PET-MAD. The amorphous ones were 4 from NEP89 and 2 from the NEP fitted to PBEsol. VASP, in r²SCAN+rVV10 without spin, then relaxed each glass's atoms at 0 K. Springs hindered gas molecules from forming while it was hot. The density is an input. So fast a quench leaves far more dangling bonds than a real film has, and the composition may really crystallise or unmix.", "cell": "Number 5 of 6. One cell's values scatter about the glass's.", "atoms_in_the_cell": {"H": 48, "N": 28, "Si": 58}, "structure": {"method": "A learned potential's quench, last relaxed in r²SCAN+rVV10 by our DFT code.", "cubic_cell_side_angstrom": 11.848, "positions_angstrom": {"H": [[3.97, 9.26, 10.35], [3.91, 11.33, 2.74], [7.77, 5.44, 0.04], [0.64, 5.75, 7.04], [3.88, 8.05, 8.44], [0.76, 2.01, 11.23], [6.41, 8.15, 1.48], [10.66, 0.81, 3.83], [0.62, 2.6, 4.09], [2.43, 4.18, 1.1], [8.0, 3.22, 11.14], [10.02, 8.95, 9.34], [3.44, 2.92, 3.11], [3.26, 11.13, 11.75], [5.94, 8.49, 7.95], [7.25, 7.77, 10.63], [11.81, 9.98, 9.23], [7.6, 1.56, 9.35], [8.17, 8.43, 2.83], [9.17, 7.15, 11.74], [2.8, 4.73, 6.66], [8.68, 5.13, 2.23], [2.85, 4.31, 4.17], [9.85, 3.18, 0.9], [4.89, 8.8, 5.51], [9.68, 5.25, 4.01], [11.21, 2.84, 8.37], [6.14, 9.77, 10.98], [5.26, 6.64, 6.99], [10.38, 6.28, 2.26], [1.21, 0.17, 9.78], [3.86, 11.4, 9.29], [5.22, 5.86, 8.86], [2.93, 1.88, 11.78], [7.64, 6.19, 8.22], [10.41, 6.0, 6.13], [9.45, 7.88, 3.88], [1.79, 1.89, 1.45], [3.89, 9.03, 0.9], [11.3, 1.64, 1.9], [0.45, 4.77, 5.01], [3.04, 4.65, 8.63], [7.01, 8.62, 5.41], [1.78, 0.57, 3.78], [9.38, 4.08, 8.24], [5.31, 9.35, 3.21], [7.48, 6.42, 9.81], [4.95, 7.12, 11.08]], "N": [[11.24, 10.2, 4.41], [0.5, 11.57, 0.45], [1.59, 9.09, 11.36], [1.26, 0.03, 3.1], [0.78, 9.26, 2.17], [10.73, 7.19, 1.98], [11.72, 6.89, 11.16], [0.46, 7.71, 4.4], [1.51, 6.33, 2.15], [11.2, 8.83, 6.97], [10.03, 4.72, 10.72], [7.84, 6.12, 5.74], [10.66, 9.3, 0.14], [1.41, 7.41, 8.95], [7.69, 5.68, 9.12], [2.06, 9.84, 4.8], [8.46, 8.29, 7.44], [3.18, 5.27, 4.23], [2.55, 7.33, 6.31], [2.47, 6.28, 11.4], [2.04, 9.77, 7.55], [9.54, 8.09, 4.87], [10.46, 6.51, 8.54], [3.28, 7.78, 3.72], [0.61, 4.78, 9.48], [5.04, 6.09, 6.17], [4.35, 6.27, 1.64], [5.94, 6.94, 3.79]], "Si": [[6.24, 3.03, 1.29], [8.28, 2.16, 4.24], [5.96, 6.64, 2.12], [10.36, 1.69, 7.88], [7.61, 9.42, 1.89], [6.04, 4.63, 9.03], [0.27, 0.65, 10.83], [3.1, 6.33, 2.87], [4.15, 6.06, 11.75], [3.39, 2.52, 10.52], [4.87, 8.29, 4.13], [0.41, 7.59, 2.66], [5.13, 3.94, 11.16], [4.87, 2.5, 3.18], [0.34, 6.13, 8.42], [4.33, 0.95, 9.09], [1.94, 3.72, 9.05], [9.94, 1.17, 10.18], [0.23, 0.36, 6.8], [1.55, 5.33, 0.73], [11.69, 5.14, 10.99], [2.37, 10.84, 6.18], [1.42, 7.51, 10.69], [7.92, 1.41, 1.82], [7.43, 9.26, 10.44], [9.35, 5.24, 5.47], [3.36, 5.83, 5.87], [7.18, 9.31, 8.1], [9.06, 10.01, 0.14], [6.53, 1.25, 8.36], [8.34, 0.3, 11.65], [1.55, 2.4, 7.09], [7.44, 5.03, 1.42], [3.84, 1.87, 6.98], [0.91, 10.29, 3.57], [5.84, 3.13, 7.15], [2.53, 8.14, 7.84], [10.51, 7.59, 0.3], [0.41, 9.86, 0.57], [8.21, 11.79, 5.09], [10.05, 8.15, 8.1], [9.48, 3.15, 11.3], [0.23, 3.33, 5.33], [6.33, 3.41, 4.8], [9.49, 5.22, 9.16], [0.34, 10.08, 7.8], [6.3, 5.74, 5.04], [8.17, 7.82, 5.82], [4.91, 0.19, 3.59], [9.75, 2.99, 5.89], [3.23, 9.66, 11.57], [7.09, 11.4, 3.02], [2.08, 8.15, 4.89], [11.08, 8.7, 5.22], [4.56, 11.74, 5.92], [0.73, 0.89, 1.73], [10.6, 11.7, 4.96], [6.76, 11.32, 6.89]]}}, "density": {"method": "It's an input.", "g_per_cm3": 2.07}, "pressure": {"method": "The static pressure at that density, in r²SCAN+rVV10 by our DFT code.", "known_error": "It was within 1.5 GPa of VASP's in 19 films. It depends on the quench, and isn't a prediction of a deposited film's stress.", "gpa": 0.8}, "thermal_conductivity": {"method": "Calculated by the harmonic theory of Allen and Feldman, in r²SCAN+rVV10 without spin, by our plane-wave PAW DFT code. That relaxed the cell's atoms again at its volume, to 0.003 eV/Å, and found its force constants by perturbation theory, at 500 eV and the k-point (¼, ¼, ¼). They were interpolated to 4×4×4 wavevectors. The long-ranged forces of the Born charges are left out in this cell, where the filled and empty levels at that k-point, which may be a defect's, lie within 0.5 eV, and the levels there are smeared by 0.05 eV. A mode's diffusivity sums its couplings to the others by the heat flux, and we gave that sum's delta function a Gaussian's standard deviation of 1.4 meV, which is four spacings of the lower half of the modes. The modes have Bose–Einstein statistics, and the structure is frozen at every temperature. Anharmonicity, the long free paths of sound waves, any electrons' heat and a film's interfaces are left out.", "known_error": "It failed its check, and can read far too low. For 17 films of silicon nitride, silicon and carbon at room temperature, it gave a median 0.7 of the measured value, and 0.4 to 1.0 for eight in ten. It told them apart no better than one constant does. Hydrogenated silicon came out at a third of the measured value, and a bulk diamond-like carbon at under a tenth. Three carbon films read 0.8 to 1.5 at room temperature, and 0.4 to 0.9 at 100 K.", "at_300_k_w_per_m_k": 0.586, "along_x_y_and_z_at_300_k_w_per_m_k": [0.602, 0.497, 0.659], "by_temperature_w_per_m_k": {"100 K": 0.323, "150 K": 0.433, "200 K": 0.504, "250 K": 0.552, "300 K": 0.586, "400 K": 0.63, "500 K": 0.655, "600 K": 0.67}}, "run_times": ["r²SCAN+rVV10 relaxation, perturbation theory and Allen–Feldman sums in our DFT code (134 atoms): 1,809 s on 16 vCPUs (AMD EPYC)."]}